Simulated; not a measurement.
{"formula": "RbZnF3", "space_group": "Pm-3m", "property": "electric field gradients and quadrupole couplings", "method": {"name": "r²SCAN", "program": "dft", "known_error": "In our tests on 74 crystals, 83 quadrupole couplings of various elements lay typically 10% from the measured ones, and within 25% four times in five, though small ones can be far off."}, "notes": ["The gradients are for atoms at rest. Vzz is the tensor's principal value of largest size.", "The remaining notes are on the crystal's structure and ground state.", "The gap of a halide in r²SCAN is typically 25 to 35% too narrow, by our tests."], "values": {"sites": {"Rb": {"Vzz_1e21_V_per_m2": 0.0}, "Zn": {"Vzz_1e21_V_per_m2": 0.0}, "F": {"Vzz_1e21_V_per_m2": 10.1, "asymmetry": 0.0, "Vzz_axis": "along ⟨100⟩ (towards a neighbouring Zn)"}}}, "structure": {"cell": {"a": 4.107}, "sites": [["Rb", "1a", 0, 0, 0], ["Zn", "1b", 0.5, 0.5, 0.5], ["F", "3c", 0, 0.5, 0.5]], "relaxed_in": "r²SCAN", "starting_structure": "a calculated one from the Open Quantum Materials Database"}, "ground_state": {"method": "r²SCAN", "program": "dft", "energy_above_hull_meV_per_atom": 0, "magnetic_order": "none"}, "notes_on_the_results": {"notes": ["Among the atoms of F, Vzz lies along 3 different directions.", "By Löwdin's projections, F's p orbital along the axis of Vzz holds 1.86 electrons, and the two across it 1.97 each on average. These counts move charge from anions to cations, so they compare only between sites with like neighbours, and to about 0.03 electron. In our tests an imbalance of under 0.2 electron followed the gradient poorly."]}, "run_times": {"this_property": ["r²SCAN single point with electric field gradients (5 atoms, 9×9×9 k-mesh): 3 s on 4 vCPUs (Intel Xeon).", "r²SCAN single point (5 atoms, 9×9×9 k-mesh): 3 s on 4 vCPUs (Intel Xeon).", "Together these used 24 vCPU-seconds."]}}